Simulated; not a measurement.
{"formula": "HfZrSbAs", "space_group": "P6_3mc", "property": "electric field gradients and quadrupole couplings", "method": {"name": "r²SCAN", "program": "dft", "known_error": "In our tests on 74 crystals, 83 quadrupole couplings of various elements lay typically 10% from the measured ones, and within 25% four times in five, though small ones can be far off."}, "notes": ["The gradients are for atoms at rest. Vzz is the tensor's principal value of largest size. A coupling is the size of eQVzz/h, for the isotope's tabulated quadrupole moment Q (Stone, IAEA, INDC(NDS)-0833, 2021).", "Spin–orbit coupling is left out, which can move the gradients at and beside Hf and Sb. In our tests it moved some heavy elements' by next to nothing, and Bi's in Bi₂Se₃ by over half."], "caution": "Some of these results are doubtful; see the notes after them.", "structure": {"cell": {"a": 3.919, "c": 13.254}, "sites": [["Hf", "2b", "1/3", "2/3", 0], ["Zr", "2b", "1/3", "2/3", 0.2849], ["Sb", "2b", "1/3", "2/3", 0.6409], ["As", "2a", 0, 0, 0.3948]], "relaxed_in": "r²SCAN", "starting_structure": "a calculated one from the Open Quantum Materials Database"}, "values": {"sites": {"Hf": {"Vzz_1e21_V_per_m2": -6.41, "asymmetry": 0.0, "isotope": "177Hf", "quadrupole_coupling_size_MHz": 522, "highest_NQR_line_MHz": 112}, "Zr": {"Vzz_1e21_V_per_m2": -2.24, "asymmetry": 0.0, "isotope": "91Zr", "quadrupole_coupling_size_MHz": 9.55, "highest_NQR_line_MHz": 2.86}, "Sb": {"Vzz_1e21_V_per_m2": -3.28, "asymmetry": 0.0, "isotope": "121Sb", "quadrupole_coupling_size_MHz": 43.1, "highest_NQR_line_MHz": 12.9}, "As": {"Vzz_1e21_V_per_m2": 1.55, "asymmetry": 0.0, "Vzz_axis": "along c", "isotope": "75As", "quadrupole_coupling_size_MHz": 11.7, "highest_NQR_line_MHz": 5.83}}}, "ground_state": {"method": "r²SCAN", "program": "dft", "energy_above_hull_meV_per_atom": 0, "magnetic_order": "none"}, "notes_on_the_results": {"notes": ["By Löwdin's projections, As's p orbital along the axis of Vzz holds 1.29 electrons, and the two across it 1.29 each on average. These counts move charge from anions to cations, so they compare only between sites with like neighbours, and to about 0.03 electron. In our tests an imbalance of under 0.2 electron followed the gradient poorly.", "At Hf, Zr and Sb, a coarser mesh of k-points may change the gradient by up to a quarter, or by 0.04 × 10²¹ V/m² where it is small."]}, "run_times": {"this_property": ["r²SCAN single point with electric field gradients (8 atoms, 3,087 k-points): 23 s on 16 vCPUs (AMD EPYC).", "r²SCAN single point with electric field gradients (8 atoms, 1,280 k-points): 39 s on 4 vCPUs (AMD EPYC).", "r²SCAN single point (8 atoms, 676 k-points): 43 s on 4 vCPUs (AMD EPYC).", "Together these used 12 vCPU-minutes."]}}